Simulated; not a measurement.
{"formula": "GaIrSe3", "space_group": "P2_1/m", "property": "spin–orbit splittings at the band edges", "method": {"name": "r²SCAN with spin–orbit coupling", "program": "dft", "known_error": "In our tests on 11 semiconductors with no atom heavier than tellurium, r²SCAN's split-off energies were typically 5% under the measured ones (in Carrier and Wei, arXiv:cond-mat/0403409), while its gaps are usually too narrow, and its spin splittings have had only one test against measurement (Sakano et al., arXiv:1205.3005)."}, "notes": ["The bands, and so the gap, were made self-consistent with spin–orbit coupling, with no atom moved.", "The crystal has an inversion, which with time reversal keeps every level twofold, so no band's spins are split.", "Coordinates of k are in the reciprocal axes of the conventional cell."], "caution": "The crystal's structure or ground state is in some doubt; see the notes after the results.", "values": {"r²SCAN_gap_without_the_coupling_eV": 0.92, "r²SCAN_gap_with_the_coupling_eV": 0.9, "valence_top_at": "zone-boundary point k = (0.5, 0, −0.5)", "conduction_bottom_at": "near k = (0, 0, 0.17)", "valence_spin_splitting_meV": 0, "valence_spin_splitting_coefficient_α_eV_Å": 0, "conduction_spin_splitting_meV": 0, "conduction_spin_splitting_coefficient_α_eV_Å": 0}, "structure": {"cell": {"a": 6.401, "b": 3.769, "c": 9.602, "beta": 97.42}, "sites": [["Ga", "2e", 0.026, 0.25, 0.2502], ["Ir", "2e", 0.4542, 0.25, 0.8289], ["Se", "2e", 0.1433, 0.25, 0.6485], ["Se", "2e", 0.3968, 0.25, 0.2991], ["Se", "2e", 0.7102, 0.25, 0.0528]], "relaxed_in": "r²SCAN+rVV10", "starting_structure": "a calculated one from the Alexandria database"}, "ground_state": {"method": "r²SCAN+rVV10", "program": "dft", "energy_above_hull_meV_per_atom": 88, "magnetic_order": "none"}, "notes_on_the_results": {"notes": ["Without the coupling, the valence edge at the zone-boundary point k = (0.5, 0, −0.5) has three levels within 605 meV. With it, the second pair of levels there lies 425 meV lower than the first, and the third 832 meV lower. The closest fit to one threefold level has a split-off energy of 474 meV. That doesn't count as a value, since levels so far apart may be unrelated, and fit by chance.", "Without the coupling, the conduction edge isn't a threefold level that lies clear of the other bands, so it gets no split-off energy.", "The remaining notes are on the crystal's structure and ground state.", "Another structure of this formula, one built by analogy with a form of GaRhSe₃, in space group Pnma, lies 64 meV per atom below the crystal.", "At its size, the gap in r²SCAN+rVV10 is typically 20 to 40% too narrow, by our tests, and can be under half the real one."]}, "run_times": {"this_property": ["r²SCAN single point, 2 runs (10 atoms): 9 s (36 k-points) and 20 s (168 k-points) on 4 vCPUs (Intel Xeon).", "r²SCAN single point with band energies (10 atoms, 100 k-points, bands at 180 k-points): 11 s on 16 vCPUs (AMD EPYC).", "r²SCAN single point with band energies, 2 runs (10 atoms, 100 k-points): 16 s (bands at 22 k-points) and 21 s (bands at 43 k-points) on 4 vCPUs (Intel Xeon).", "r²SCAN+SOC single point with band energies (10 atoms, 72 k-points, with a search for the band edges over many further k-points): 22 s on 16 vCPUs (AMD EPYC).", "Together these used 13 vCPU-minutes."]}}